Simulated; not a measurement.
{"material": "ScAu on Ge(110)", "family": "metallic compounds on silicon and germanium", "design": {"semiconductor": "Ge", "face": "(110)", "contact": "ScAu"}, "name": "ScAu on Ge(110)", "semiconductor": "Ge", "semiconductor_face": "(110)", "contact": "ScAu", "contact_structure": "relaxed from COD 1510291", "contact_space_group": "Pm-3m", "spin": "none, so any magnetic order is left out", "terminating_element": null, "segregated_element": null, "method": "Periodic cells of alternating semiconductor and contact, each with two interfaces and its own orientation of the contact, which takes the strain. The learned potential PET-MAD chose each cell's endings and arrangement. Our DFT code then relaxed all but the semiconductor's middle in r²SCAN (PAW, 480 eV). A barrier joins r²SCAN's Fermi level to the bulk's HSE06 band edges through the electrostatic potential in that middle, with spin–orbit coupling in the valence edge. It and the interface energy are means of the cell's two interfaces. The interface energy is against the bulk semiconductor and the strained contact, whose strain energy is the learned potential's, at the chemical potentials given, which are in the middle of any range that is left free, and against the pure element for any added atoms. That with no reservoir has each cell at the potentials that favour it least, of those that the two crystals allow. A relaxation has settled once its forces are under 0.12 eV/Å and the next step promises under 0.03 eV, or once they are under 0.35 eV/Å and two steps have gained under 0.03 eV.", "check_against_measurements": {"summary": "This method failed its comparison with measurements on such contacts. Against published barriers of 12 compound contacts on Si and Ge, half of them sputtered nitrides and most with one reading, it was 0.30 eV off (root mean square). The difference between two contacts was 0.36 eV off, which is worse than the 0.26 eV of predicting none, and had the right sign in only 7 of 18 pairs that differ by 0.2 eV or more. Three of the nitrides, including the worst miss, had an amorphous layer at the interface, which the calculation lacks, but it fails without them too. SiGe and interface energies are unchecked. So these values are this method's, and aren't known to be a real contact's.", "properties": {}}, "known_limit": "In the comparison with measurements, six of the seven contacts on Ge whose electron barriers were calculated under 0.35 eV measure 0.49 to 0.60 eV. So a low calculated electron barrier on Ge, or a high one for holes, is probably not a real contact's.", "notes": ["every interface is clean and at 0 K; the search lets the outer 3 to 4 Å of each crystal mix, which for a reactive metal can take up most or all of the contact, as that may be only 11 Å thick", "the search is short and can miss the lowest arrangement, and the barriers have no image lowering or band bending", "the k-mesh is shifted to leave out the zone's centre, so states at a band's very edge aren't sampled; a negative barrier means that the Fermi level lies in the band, and its size is rough", "VASP supplied the band edges' small steps from the k-mesh to the true extrema, and the spin–orbit shift"], "caution": "Some of these results are doubtful; see the notes after them.", "electron_barrier_eV": 0.42, "hole_barrier_eV": 0.23, "hse06_band_gap_eV": 0.65, "interface_energy_J_per_m2": 0.06, "interface_energy_with_no_reservoir_J_per_m2": 0.76, "values_are": "means over the cells", "cells_without_a_result": 0, "barrier_standard_error_eV": 0.07, "barrier_standard_error_is": "from the 0.14 eV by which such a contact's cells usually scatter", "chemical_potentials_against_the_elements_eV": {"Ge": 0.0, "Sc": -0.88, "Au": -0.88}, "cells": [{"contact_face": "(100)", "contact_strains_percent": [2.7, -3.2], "area_angstrom2": 68.3, "formula": "Au24Ge85Sc33", "electron_barrier_eV": 0.41, "hole_barrier_eV": 0.24, "interface_energy_J_per_m2": 0.03, "k_mesh": [4, 4, 1], "largest_force_eV_per_angstrom": 0.082, "relaxation_settled": true, "thickest_mixed_layer_angstrom": 4.0, "contact_atoms": 57, "contact_atoms_over_3.6_angstrom_from_the_semiconductors": 28, "structure_from_the_learned_potential": {"lattice_angstrom": [[4.013, 5.676, 0.0], [-8.027, 5.676, 0.0], [0.881, 1.609, 44.24]], "species": ["Au", "Au", "Au", "Au", "Au", "Au", "Ge", "Sc", "Sc", "Sc", "Sc", "Sc", "Ge", "Ge", "Ge", "Ge", "Ge", "Sc", "Sc", "Sc", "Ge", "Ge", "Ge", "Ge", "Ge", "Ge", "Ge", "Ge", "Ge", "Ge", "Ge", "Ge", "Ge", "Ge", "Ge", "Ge", "Ge", "Ge", "Ge", "Ge", "Ge", "Ge", "Ge", "Ge", "Ge", "Ge", "Ge", "Ge", "Ge", "Ge", "Ge", "Ge", "Ge", "Ge", "Ge", "Ge", "Ge", "Ge", "Ge", "Ge", "Ge", "Ge", "Ge", "Ge", "Ge", "Ge", "Ge", "Ge", "Ge", "Ge", "Ge", "Ge", "Ge", "Ge", "Ge", "Ge", "Ge", "Ge", "Ge", "Ge", "Ge", "Ge", "Ge", "Ge", "Ge", "Ge", "Ge", "Ge", "Ge", "Ge", "Ge", "Ge", "Sc", "Sc", "Ge", "Ge", "Ge", "Ge", "Ge", "Ge", "Sc", "Sc", "Sc", "Sc", "Sc", "Ge", "Au", "Au", "Au", "Au", "Au", "Au", "Sc", "Sc", "Sc", "Sc", "Sc", "Sc", "Au", "Au", "Au", "Au", "Au", "Au", "Sc", "Sc", "Sc", "Sc", "Sc", "Sc", "Au", "Au", "Au", "Au", "Au", "Au", "Sc", "Sc", "Sc", "Sc", "Sc", "Sc"], "cartesian_positions_angstrom": [[-0.412, 3.916, -16.283], [-3.439, 6.158, -16.311], [-1.505, 8.52, -16.132], [1.179, 6.641, -16.094], [-6.139, 7.588, -15.899], [-3.833, 10.747, -15.841], [-3.008, 3.486, -14.834], [1.758, 4.42, -14.37], [-1.419, 5.71, -14.407], [-5.278, 5.145, -14.332], [-3.665, 8.202, -14.156], [-0.568, 2.012, -14.022], [0.923, 6.802, -13.256], [-5.974, 7.399, -12.94], [-3.865, 10.763, -13.104], [-1.178, 8.129, -13.0], [-0.176, 4.477, -12.262], [-2.814, 3.615, -12.012], [2.338, 3.947, -11.297], [-2.115, 9.838, -11.108], [-2.016, 7.175, -10.243], [-3.906, 5.537, -10.176], [-5.91, 7.084, -10.197], [-2.019, 1.613, -10.211], [-0.032, 0.117, -10.027], [0.018, 5.712, -10.06], [-4.013, 9.953, -8.036], [-2.0, 8.492, -8.069], [-6.017, 8.484, -8.065], [-3.999, 4.271, -8.04], [-2.021, 2.801, -8.034], [-0.018, 4.244, -8.049], [-2.007, 7.095, -6.02], [-6.02, 7.095, -6.02], [2.007, 7.095, -6.02], [-4.013, 5.676, -6.02], [-8.027, 5.676, -6.02], [0.0, 5.676, -6.02], [-4.013, 4.257, -4.013], [-4.013, 9.932, -4.013], [0.0, 4.257, -4.013], [-2.007, 8.514, -4.013], [-6.02, 8.514, -4.013], [-2.007, 2.838, -4.013], [-2.007, 7.095, -2.007], [-6.02, 7.095, -2.007], [2.007, 7.095, -2.007], [-4.013, 5.676, -2.007], [-8.027, 5.676, -2.007], [0.0, 5.676, -2.007], [-4.013, 4.257, 0.0], [-4.013, 9.932, 0.0], [0.0, 4.257, 0.0], [-2.007, 8.514, 0.0], [-6.02, 8.514, 0.0], [-2.007, 2.838, 0.0], [-2.007, 7.095, 2.007], [-6.02, 7.095, 2.007], [2.007, 7.095, 2.007], [-4.013, 5.676, 2.007], [-8.027, 5.676, 2.007], [0.0, 5.676, 2.007], [-4.013, 4.257, 4.013], [-4.013, 9.932, 4.013], [0.0, 4.257, 4.013], [-2.007, 8.514, 4.013], [-6.02, 8.514, 4.013], [-2.007, 2.838, 4.013], [-2.007, 7.095, 6.02], [-6.02, 7.095, 6.02], [2.007, 7.095, 6.02], [-4.013, 5.676, 6.02], [-8.027, 5.676, 6.02], [0.0, 5.676, 6.02], [-3.996, 9.951, 8.017], [-0.004, 4.252, 8.031], [-5.99, 8.521, 8.042], [-2.011, 2.829, 8.04], [-2.034, 8.493, 8.04], [-4.032, 4.238, 8.05], [-0.02, 5.703, 10.016], [-8.0, 5.713, 9.994], [-2.062, 7.052, 10.05], [-1.998, 1.431, 10.057], [-5.981, 7.097, 10.07], [-4.021, 5.556, 10.148], [2.024, 3.131, 11.926], [-0.166, 4.313, 12.029], [-2.102, 8.466, 12.084], [-3.933, 10.195, 12.131], [-1.934, 2.559, 12.262], [-3.968, 4.0, 12.29], [-4.265, 6.648, 13.0], [2.508, 5.947, 13.951], [-0.223, 5.611, 14.181], [-5.435, 8.729, 14.365], [-2.078, 7.415, 14.455], [-4.502, 4.506, 14.88], [0.78, 1.305, 15.163], [-1.296, 2.732, 15.241], [-3.114, 9.933, 15.889], [0.18, 7.695, 16.085], [-2.138, 5.129, 16.189], [0.965, 3.997, 16.28], [-4.669, 6.946, 16.245], [2.655, 6.112, 16.826], [-4.65, 4.432, 17.702], [-2.375, 7.648, 17.911], [-6.976, 6.76, 17.962], [-1.657, 2.976, 18.097], [-4.978, 9.195, 18.18], [-0.052, 5.674, 18.247], [0.615, 3.263, 19.767], [-4.75, 6.97, 19.667], [-2.254, 5.184, 19.676], [2.554, 6.103, 19.604], [-2.71, 10.007, 19.602], [-0.081, 8.104, 19.62], [0.183, 5.729, 21.257], [-4.993, 9.482, 21.307], [-2.387, 7.666, 21.292], [-1.792, 2.723, 21.367], [-7.278, 6.492, 21.478], [-4.521, 4.606, 21.511], [0.552, 3.314, 23.027], [-4.794, 7.07, 22.988], [-2.089, 5.217, 23.051], [2.473, 6.068, 23.107], [-2.816, 9.852, 23.176], [-0.113, 7.942, 23.105], [0.152, 5.438, 24.928], [-5.228, 9.313, 24.819], [-2.567, 7.461, 24.845], [-1.756, 2.923, 24.747], [-7.14, 6.658, 24.624], [-4.368, 4.717, 24.712], [0.499, 3.106, 26.579], [-4.88, 6.973, 26.472], [-2.165, 5.141, 26.613], [2.621, 6.071, 26.448], [-2.877, 10.005, 26.523], [-0.138, 7.938, 26.348]]}, "structure_relaxed_in_r2scan": {"lattice_angstrom": [[4.013, 5.676, 0.0], [-8.027, 5.676, 0.0], [0.896, 1.626, 44.143]], "species": ["Au", "Au", "Au", "Au", "Au", "Au", "Ge", "Sc", "Sc", "Sc", "Sc", "Sc", "Ge", "Ge", "Ge", "Ge", "Ge", "Sc", "Sc", "Sc", "Ge", "Ge", "Ge", "Ge", "Ge", "Ge", "Ge", "Ge", "Ge", "Ge", "Ge", "Ge", "Ge", "Ge", "Ge", "Ge", "Ge", "Ge", "Ge", "Ge", "Ge", "Ge", "Ge", "Ge", "Ge", "Ge", "Ge", "Ge", "Ge", "Ge", "Ge", "Ge", "Ge", "Ge", "Ge", "Ge", "Ge", "Ge", "Ge", "Ge", "Ge", "Ge", "Ge", "Ge", "Ge", "Ge", "Ge", "Ge", "Ge", "Ge", "Ge", "Ge", "Ge", "Ge", "Ge", "Ge", "Ge", "Ge", "Ge", "Ge", "Ge", "Ge", "Ge", "Ge", "Ge", "Ge", "Ge", "Ge", "Ge", "Ge", "Ge", "Ge", "Sc", "Sc", "Ge", "Ge", "Ge", "Ge", "Ge", "Ge", "Sc", "Sc", "Sc", "Sc", "Sc", "Ge", "Au", "Au", "Au", "Au", "Au", "Au", "Sc", "Sc", "Sc", "Sc", "Sc", "Sc", "Au", "Au", "Au", "Au", "Au", "Au", "Sc", "Sc", "Sc", "Sc", "Sc", "Sc", "Au", "Au", "Au", "Au", "Au", "Au", "Sc", "Sc", "Sc", "Sc", "Sc", "Sc"], "cartesian_positions_angstrom": [[-0.389, 3.893, -16.23], [-3.457, 6.13, -16.25], [-1.5, 8.501, -16.118], [1.127, 6.671, -16.063], [-6.136, 7.566, -15.958], [-3.818, 10.734, -15.807], [-3.014, 3.589, -14.861], [1.801, 4.407, -14.392], [-1.349, 5.791, -14.443], [-5.368, 5.17, -14.347], [-3.694, 8.207, -14.177], [-0.516, 1.978, -14.048], [0.962, 6.854, -13.284], [-5.905, 7.392, -12.866], [-3.874, 10.74, -13.067], [-1.132, 8.206, -13.019], [-0.159, 4.465, -12.297], [-2.762, 3.638, -12.014], [2.336, 3.953, -11.3], [-2.1, 9.859, -11.056], [-2.011, 7.179, -10.242], [-3.906, 5.558, -10.164], [-5.924, 7.077, -10.174], [-2.033, 1.62, -10.208], [-0.037, 0.138, -10.024], [0.006, 5.708, -10.063], [-4.0, 9.949, -8.04], [-1.987, 8.483, -8.067], [-6.02, 8.503, -8.057], [-3.991, 4.271, -8.034], [-2.018, 2.793, -8.025], [-0.027, 4.249, -8.055], [-2.007, 7.095, -6.02], [-6.02, 7.095, -6.02], [2.007, 7.095, -6.02], [-4.013, 5.676, -6.02], [-8.027, 5.676, -6.02], [0.0, 5.676, -6.02], [-4.013, 4.257, -4.013], [-4.013, 9.932, -4.013], [0.0, 4.257, -4.013], [-2.007, 8.514, -4.013], [-6.02, 8.514, -4.013], [-2.007, 2.838, -4.013], [-2.007, 7.095, -2.007], [-6.02, 7.095, -2.007], [2.007, 7.095, -2.007], [-4.013, 5.676, -2.007], [-8.027, 5.676, -2.007], [0.0, 5.676, -2.007], [-4.013, 4.257, 0.0], [-4.013, 9.932, 0.0], [0.0, 4.257, 0.0], [-2.007, 8.514, 0.0], [-6.02, 8.514, 0.0], [-2.007, 2.838, 0.0], [-2.007, 7.095, 2.007], [-6.02, 7.095, 2.007], [2.007, 7.095, 2.007], [-4.013, 5.676, 2.007], [-8.027, 5.676, 2.007], [0.0, 5.676, 2.007], [-4.013, 4.257, 4.013], [-4.013, 9.932, 4.013], [0.0, 4.257, 4.013], [-2.007, 8.514, 4.013], [-6.02, 8.514, 4.013], [-2.007, 2.838, 4.013], [-2.007, 7.095, 6.02], [-6.02, 7.095, 6.02], [2.007, 7.095, 6.02], [-4.013, 5.676, 6.02], [-8.027, 5.676, 6.02], [0.0, 5.676, 6.02], [-3.997, 9.958, 8.018], [-0.009, 4.252, 8.034], [-5.993, 8.53, 8.044], [-2.01, 2.822, 8.028], [-2.045, 8.494, 8.038], [-4.034, 4.224, 8.046], [-0.019, 5.688, 10.022], [-8.005, 5.704, 9.996], [-2.053, 7.049, 10.04], [-2.005, 1.429, 10.031], [-5.997, 7.102, 10.077], [-4.017, 5.557, 10.143], [2.01, 3.155, 11.935], [-0.191, 4.303, 12.034], [-2.084, 8.477, 12.062], [-3.923, 10.187, 12.143], [-1.924, 2.512, 12.242], [-3.947, 3.96, 12.282], [-4.237, 6.648, 12.935], [2.496, 5.955, 13.992], [-0.224, 5.595, 14.206], [-5.452, 8.676, 14.346], [-2.052, 7.394, 14.41], [-4.496, 4.558, 14.853], [0.778, 1.28, 15.178], [-1.332, 2.692, 15.303], [-3.11, 9.916, 15.911], [0.142, 7.711, 16.104], [-2.152, 5.124, 16.227], [0.937, 3.951, 16.308], [-4.636, 6.944, 16.265], [2.621, 6.054, 16.926], [-4.674, 4.424, 17.673], [-2.34, 7.669, 17.943], [-6.989, 6.798, 17.924], [-1.641, 2.968, 18.125], [-4.954, 9.184, 18.149], [-0.042, 5.7, 18.216], [0.627, 3.284, 19.78], [-4.755, 6.974, 19.681], [-2.246, 5.204, 19.673], [2.549, 6.11, 19.697], [-2.694, 10.031, 19.602], [-0.053, 8.143, 19.642], [0.128, 5.762, 21.193], [-4.947, 9.433, 21.245], [-2.369, 7.709, 21.246], [-1.763, 2.733, 21.382], [-7.263, 6.512, 21.474], [-4.532, 4.589, 21.532], [0.59, 3.347, 22.975], [-4.773, 7.07, 22.959], [-2.096, 5.231, 23.015], [2.478, 6.057, 23.078], [-2.832, 9.862, 23.15], [-0.129, 7.91, 23.068], [0.206, 5.402, 24.913], [-5.245, 9.277, 24.835], [-2.585, 7.492, 24.84], [-1.733, 2.913, 24.628], [-7.134, 6.693, 24.544], [-4.356, 4.664, 24.665], [0.478, 3.088, 26.499], [-4.888, 6.932, 26.383], [-2.143, 5.121, 26.47], [2.622, 6.089, 26.353], [-2.874, 9.991, 26.454], [-0.13, 7.911, 26.257]]}}, {"contact_face": "(110)", "contact_strains_percent": [-3.2, -3.2], "area_angstrom2": 45.6, "formula": "Au16Ge50Sc21", "electron_barrier_eV": 0.43, "hole_barrier_eV": 0.23, "interface_energy_J_per_m2": -0.06, "depth_of_the_deepest_atom_whose_bonding_differs_from_the_bulks_angstrom": 4.1, "k_mesh": [6, 4, 1], "largest_force_eV_per_angstrom": 0.107, "relaxation_settled": true, "thickest_mixed_layer_angstrom": 5.7, "contact_atoms": 37, "contact_atoms_over_3.6_angstrom_from_the_semiconductors": 15, "structure_from_the_learned_potential": {"lattice_angstrom": [[0.0, 5.676, 0.0], [-8.027, 0.0, 0.0], [2.886, -1.512, 40.155]], "species": ["Sc", "Sc", "Sc", "Au", "Au", "Au", "Au", "Au", "Au", "Sc", "Sc", "Sc", "Ge", "Ge", "Sc", "Ge", "Ge", "Sc", "Ge", "Ge", "Ge", "Ge", "Ge", "Ge", "Ge", "Ge", "Ge", "Ge", "Ge", "Ge", "Ge", "Ge", "Ge", "Ge", "Ge", "Ge", "Ge", "Ge", "Ge", "Ge", "Ge", "Ge", "Ge", "Ge", "Ge", "Ge", "Ge", "Ge", "Ge", "Ge", "Ge", "Ge", "Ge", "Ge", "Ge", "Ge", "Ge", "Ge", "Sc", "Sc", "Ge", "Ge", "Ge", "Ge", "Ge", "Sc", "Au", "Sc", "Sc", "Sc", "Sc", "Au", "Au", "Ge", "Au", "Sc", "Au", "Sc", "Au", "Sc", "Au", "Sc", "Au", "Sc", "Au", "Sc", "Au"], "cartesian_positions_angstrom": [[-4.098, 0.998, -17.79], [-6.821, 4.79, -17.778], [-1.446, 2.926, -17.744], [-4.095, 3.864, -17.473], [-6.857, 1.906, -17.452], [-1.398, 0.112, -17.286], [-5.423, 0.082, -15.553], [-0.124, 3.85, -15.474], [-2.802, 1.961, -15.477], [-5.519, 2.918, -15.134], [-2.754, 4.772, -14.893], [-8.014, 1.014, -14.578], [-3.904, 3.006, -12.986], [-2.266, 1.119, -12.892], [-5.049, 5.62, -12.718], [-7.714, 4.557, -12.686], [-6.373, 2.476, -12.4], [-2.056, 4.092, -11.357], [-1.983, 1.484, -10.162], [-6.072, 1.417, -10.113], [-8.028, 5.594, -10.11], [-4.006, 5.664, -10.091], [-2.001, 2.829, -8.034], [-6.018, 2.836, -8.063], [-4.013, 4.275, -8.048], [-8.026, 4.257, -8.033], [-6.02, 1.419, -6.02], [-2.007, 1.419, -6.02], [-4.013, 0.0, -6.02], [0.0, 0.0, -6.02], [-4.013, 4.257, -4.013], [0.0, 4.257, -4.013], [-2.007, 2.838, -4.013], [-6.02, 2.838, -4.013], [-2.007, 1.419, -2.007], [-6.02, 1.419, -2.007], [0.0, 0.0, -2.007], [-4.013, 0.0, -2.007], [0.0, 4.257, 0.0], [-4.013, 4.257, 0.0], [-6.02, 2.838, 0.0], [-2.007, 2.838, 0.0], [-6.02, 1.419, 2.007], [-2.007, 1.419, 2.007], [-4.013, 0.0, 2.007], [0.0, 0.0, 2.007], [-4.013, 4.257, 4.013], [0.0, 4.257, 4.013], [-2.007, 2.838, 4.013], [-6.02, 2.838, 4.013], [-2.007, 1.419, 6.02], [-6.02, 1.419, 6.02], [0.0, 0.0, 6.02], [-4.013, 0.0, 6.02], [-4.035, 4.225, 7.912], [-2.001, 2.754, 8.097], [0.032, 4.28, 8.207], [-5.991, 2.715, 8.158], [-5.48, 0.079, 9.7], [-2.627, 4.382, 10.259], [-2.814, 1.521, 10.325], [-0.039, 5.374, 10.593], [-5.122, 2.878, 10.636], [-4.255, -0.11, 12.262], [-0.908, 2.938, 12.062], [-6.614, 1.351, 12.426], [-6.563, 4.183, 12.784], [-1.572, 0.093, 12.91], [-3.54, 2.778, 13.072], [-4.982, 5.475, 14.971], [-0.25, 2.994, 14.863], [-7.678, 0.194, 15.055], [-5.604, 2.573, 15.063], [-2.541, 1.42, 15.376], [-2.524, 4.387, 15.287], [-1.245, 5.352, 17.494], [-1.124, 2.509, 17.809], [-6.602, 1.394, 17.476], [-6.606, 4.231, 17.32], [-3.891, 3.078, 17.351], [-4.054, 0.234, 17.828], [0.122, 3.351, 20.078], [0.098, 0.503, 19.886], [-5.302, 5.129, 20.096], [-5.238, 2.341, 19.796], [-2.596, 1.367, 20.152], [-2.629, 4.181, 19.765]]}, "structure_relaxed_in_r2scan": {"lattice_angstrom": [[0.0, 5.676, 0.0], [-8.027, 0.0, 0.0], [3.49, -1.049, 40.305]], "species": ["Sc", "Sc", "Sc", "Au", "Au", "Au", "Au", "Au", "Au", "Sc", "Sc", "Sc", "Ge", "Ge", "Sc", "Ge", "Ge", "Sc", "Ge", "Ge", "Ge", "Ge", "Ge", "Ge", "Ge", "Ge", "Ge", "Ge", "Ge", "Ge", "Ge", "Ge", "Ge", "Ge", "Ge", "Ge", "Ge", "Ge", "Ge", "Ge", "Ge", "Ge", "Ge", "Ge", "Ge", "Ge", "Ge", "Ge", "Ge", "Ge", "Ge", "Ge", "Ge", "Ge", "Ge", "Ge", "Ge", "Ge", "Sc", "Sc", "Ge", "Ge", "Ge", "Ge", "Ge", "Sc", "Au", "Sc", "Sc", "Sc", "Sc", "Au", "Au", "Ge", "Au", "Sc", "Au", "Sc", "Au", "Sc", "Au", "Sc", "Au", "Sc", "Au", "Sc", "Au"], "cartesian_positions_angstrom": [[-4.009, 1.016, -17.866], [-6.684, 4.736, -17.889], [-1.356, 2.926, -17.844], [-3.979, 3.859, -17.38], [-6.803, 1.848, -17.372], [-1.301, 0.082, -17.281], [-5.356, 0.026, -15.562], [-0.025, 3.856, -15.526], [-2.743, 1.911, -15.537], [-5.446, 2.857, -15.141], [-2.689, 4.716, -14.882], [-7.953, 0.983, -14.544], [-3.912, 3.066, -12.924], [-2.395, 1.146, -12.95], [-5.102, 5.625, -12.714], [-7.779, 4.464, -12.811], [-6.414, 2.441, -12.431], [-2.098, 4.156, -11.276], [-1.96, 1.519, -10.153], [-6.084, 1.45, -10.112], [-8.026, 5.604, -10.118], [-4.006, 5.736, -10.067], [-1.989, 2.836, -8.015], [-6.025, 2.856, -8.049], [-4.015, 4.285, -8.061], [-8.027, 4.279, -8.038], [-6.02, 1.419, -6.02], [-2.007, 1.419, -6.02], [-4.013, 0.0, -6.02], [0.0, 0.0, -6.02], [-4.013, 4.257, -4.013], [0.0, 4.257, -4.013], [-2.007, 2.838, -4.013], [-6.02, 2.838, -4.013], [-2.007, 1.419, -2.007], [-6.02, 1.419, -2.007], [0.0, 0.0, -2.007], [-4.013, 0.0, -2.007], [0.0, 4.257, 0.0], [-4.013, 4.257, 0.0], [-6.02, 2.838, 0.0], [-2.007, 2.838, 0.0], [-6.02, 1.419, 2.007], [-2.007, 1.419, 2.007], [-4.013, 0.0, 2.007], [0.0, 0.0, 2.007], [-4.013, 4.257, 4.013], [0.0, 4.257, 4.013], [-2.007, 2.838, 4.013], [-6.02, 2.838, 4.013], [-2.007, 1.419, 6.02], [-6.02, 1.419, 6.02], [0.0, 0.0, 6.02], [-4.013, 0.0, 6.02], [-4.019, 4.256, 7.918], [-2.034, 2.743, 8.088], [0.006, 4.281, 8.186], [-5.99, 2.764, 8.129], [-5.376, 0.031, 9.796], [-2.579, 4.358, 10.273], [-2.866, 1.517, 10.321], [-0.046, 5.498, 10.518], [-5.166, 2.849, 10.568], [-4.259, -0.212, 12.364], [-0.996, 2.85, 12.091], [-6.642, 1.306, 12.434], [-6.665, 4.129, 12.751], [-1.54, 0.043, 12.851], [-3.576, 2.679, 13.19], [-5.142, 5.382, 15.008], [-0.452, 2.845, 14.841], [-7.792, 0.085, 15.069], [-5.781, 2.488, 15.023], [-2.676, 1.334, 15.523], [-2.583, 4.501, 15.084], [-1.341, 5.159, 17.441], [-1.26, 2.314, 17.817], [-6.7, 1.352, 17.402], [-6.65, 4.186, 17.444], [-3.96, 3.069, 17.21], [-4.112, 0.208, 17.84], [-0.028, 3.206, 20.146], [0.035, 0.357, 19.68], [-5.388, 5.063, 20.176], [-5.337, 2.292, 19.618], [-2.694, 1.234, 20.201], [-2.757, 4.05, 19.633]]}}, {"contact_face": "(100)", "contact_strains_percent": [5.0, -5.3], "area_angstrom2": 91.1, "formula": "Au32Ge108Sc41", "electron_barrier_eV": 0.46, "hole_barrier_eV": 0.19, "interface_energy_J_per_m2": -0.05, "k_mesh": [4, 2, 1], "largest_force_eV_per_angstrom": 0.11, "relaxation_settled": true, "thickest_mixed_layer_angstrom": 4.5, "contact_atoms": 73, "contact_atoms_over_3.6_angstrom_from_the_semiconductors": 34, "structure_from_the_learned_potential": {"lattice_angstrom": [[4.013, 5.676, 0.0], [-12.04, 5.676, 0.0], [-0.657, -0.542, 42.21]], "species": ["Au", "Au", "Au", "Au", "Au", "Au", "Au", "Au", "Sc", "Sc", "Ge", "Ge", "Ge", "Ge", "Sc", "Sc", "Sc", "Sc", "Ge", "Ge", "Ge", "Ge", "Sc", "Ge", "Sc", "Sc", "Sc", "Ge", "Ge", "Ge", "Ge", "Ge", "Ge", "Ge", "Ge", "Ge", "Ge", "Ge", "Ge", "Ge", "Ge", "Ge", "Ge", "Ge", "Ge", "Ge", "Ge", "Ge", "Ge", "Ge", "Ge", "Ge", "Ge", "Ge", "Ge", "Ge", "Ge", "Ge", "Ge", "Ge", "Ge", "Ge", "Ge", "Ge", "Ge", "Ge", "Ge", "Ge", "Ge", "Ge", "Ge", "Ge", "Ge", "Ge", "Ge", "Ge", "Ge", "Ge", "Ge", "Ge", "Ge", "Ge", "Ge", "Ge", "Ge", "Ge", "Ge", "Ge", "Ge", "Ge", "Ge", "Ge", "Ge", "Ge", "Ge", "Ge", "Ge", "Ge", "Ge", "Ge", "Ge", "Ge", "Ge", "Ge", "Ge", "Ge", "Ge", "Ge", "Ge", "Ge", "Ge", "Ge", "Ge", "Ge", "Ge", "Ge", "Ge", "Ge", "Ge", "Ge", "Ge", "Ge", "Ge", "Sc", "Ge", "Sc", "Sc", "Sc", "Sc", "Sc", "Sc", "Ge", "Ge", "Au", "Au", "Au", "Au", "Au", "Au", "Au", "Au", "Sc", "Sc", "Sc", "Sc", "Sc", "Sc", "Sc", "Sc", "Au", "Au", "Au", "Au", "Au", "Au", "Au", "Au", "Sc", "Sc", "Sc", "Sc", "Sc", "Sc", "Sc", "Sc", "Au", "Au", "Au", "Au", "Au", "Au", "Au", "Au", "Sc", "Sc", "Sc", "Sc", "Sc", "Sc", "Sc", "Sc"], "cartesian_positions_angstrom": [[-2.414, 7.886, -17.906], [-4.454, 4.537, -17.874], [-8.915, 9.401, -17.777], [-1.741, 2.673, -17.545], [0.556, 5.906, -17.484], [-4.654, 10.149, -17.43], [-10.746, 6.621, -17.672], [-6.541, 8.216, -17.217], [-4.304, 7.05, -15.985], [-7.182, 10.379, -15.598], [-1.436, 6.558, -15.735], [2.174, 4.729, -15.595], [-3.044, 4.347, -15.648], [-6.567, 5.789, -17.229], [-2.691, 1.658, -15.056], [-9.123, 7.424, -15.362], [-0.29, 3.943, -15.25], [-5.943, 3.646, -15.393], [-4.618, 9.898, -14.812], [0.312, 1.395, -14.22], [-4.822, 5.513, -13.816], [-7.771, 8.833, -13.316], [-2.144, 5.913, -13.177], [-7.349, 6.05, -13.422], [-5.191, 7.997, -12.778], [2.53, 5.297, -12.851], [-10.301, 5.395, -12.552], [-2.119, 2.619, -12.332], [-10.142, 8.215, -12.368], [-0.083, 4.216, -12.279], [-2.146, 8.426, -12.059], [-4.122, 4.124, -11.855], [-7.952, 4.39, -11.624], [-8.045, 11.238, -10.266], [-1.986, 1.407, -10.126], [0.011, 5.604, -10.145], [-5.972, 7.304, -10.176], [-2.025, 7.02, -10.018], [-10.064, 7.088, -10.046], [-4.095, 5.684, -9.93], [-7.926, 5.865, -9.762], [-8.011, 9.974, -8.109], [-2.004, 2.804, -8.069], [-6.01, 8.523, -8.048], [-1.998, 8.49, -8.025], [2.005, 2.867, -8.05], [-0.011, 4.254, -8.062], [-4.008, 4.219, -7.99], [-8.017, 4.244, -7.954], [-6.02, 7.095, -6.02], [-2.007, 7.095, -6.02], [-10.033, 7.095, -6.02], [-2.007, 1.419, -6.02], [-8.027, 5.676, -6.02], [-4.013, 5.676, -6.02], [0.0, 0.0, -6.02], [0.0, 5.676, -6.02], [-8.027, 4.257, -4.013], [-4.013, 4.257, -4.013], [-8.027, 9.932, -4.013], [0.0, 4.257, -4.013], [-6.02, 8.514, -4.013], [-6.02, 2.838, -4.013], [2.007, 2.838, -4.013], [-2.007, 2.838, -4.013], [-6.02, 7.095, -2.007], [-2.007, 7.095, -2.007], [-10.033, 7.095, -2.007], [-2.007, 1.419, -2.007], [-8.027, 5.676, -2.007], [-4.013, 5.676, -2.007], [0.0, 0.0, -2.007], [0.0, 5.676, -2.007], [-8.027, 4.257, 0.0], [-4.013, 4.257, 0.0], [-8.027, 9.932, 0.0], [0.0, 4.257, 0.0], [-6.02, 8.514, 0.0], [-6.02, 2.838, 0.0], [2.007, 2.838, 0.0], [-2.007, 2.838, 0.0], [-6.02, 7.095, 2.007], [-2.007, 7.095, 2.007], [-10.033, 7.095, 2.007], [-2.007, 1.419, 2.007], [-8.027, 5.676, 2.007], [-4.013, 5.676, 2.007], [0.0, 0.0, 2.007], [0.0, 5.676, 2.007], [-8.027, 4.257, 4.013], [-4.013, 4.257, 4.013], [-8.027, 9.932, 4.013], [0.0, 4.257, 4.013], [-6.02, 8.514, 4.013], [-6.02, 2.838, 4.013], [2.007, 2.838, 4.013], [-2.007, 2.838, 4.013], [-6.02, 7.095, 6.02], [-2.007, 7.095, 6.02], [-10.033, 7.095, 6.02], [-2.007, 1.419, 6.02], [-8.027, 5.676, 6.02], [-4.013, 5.676, 6.02], [0.0, 0.0, 6.02], [0.0, 5.676, 6.02], [-4.06, 4.166, 7.936], [-6.034, 8.55, 7.989], [0.019, 4.251, 8.004], [-8.018, 4.25, 8.052], [-2.003, 2.845, 8.052], [-8.03, 10.013, 8.115], [-9.998, 8.487, 8.114], [-2.05, 8.427, 8.069], [-4.03, 5.588, 9.887], [-6.101, 7.009, 9.88], [0.06, 5.806, 9.911], [-0.007, 0.022, 10.226], [-7.995, 5.432, 10.2], [-9.934, 7.221, 10.265], [-1.985, 1.764, 10.249], [-2.112, 7.177, 10.239], [-4.744, 3.776, 11.524], [-6.104, 8.693, 11.72], [-8.944, 9.424, 12.128], [0.444, 4.235, 11.816], [-2.236, 4.483, 12.034], [-3.218, 8.828, 12.252], [-0.229, 1.689, 12.427], [-0.078, 7.027, 12.384], [-9.577, 5.599, 12.459], [-5.256, 6.163, 12.576], [-7.585, 7.522, 13.452], [1.89, 5.713, 13.964], [-2.617, 6.56, 14.044], [-7.3, 5.116, 14.229], [-4.685, 3.932, 14.403], [-2.286, 2.584, 14.168], [-7.699, 10.786, 14.524], [-0.236, 4.374, 14.49], [-10.109, 7.685, 14.548], [-5.226, 8.586, 14.446], [-0.106, 6.994, 15.936], [-6.951, 3.088, 15.956], [-9.431, 5.285, 16.054], [-0.355, 1.698, 16.076], [-2.359, 4.442, 16.245], [-5.115, 6.167, 16.01], [-7.63, 8.321, 16.076], [1.803, 4.382, 16.503], [-0.102, 5.179, 18.252], [-2.545, 6.783, 17.808], [-5.401, 8.631, 17.799], [-7.767, 10.675, 17.65], [-2.247, 2.048, 18.076], [-4.769, 3.66, 17.636], [-7.334, 6.032, 17.803], [-9.947, 7.484, 17.556], [-0.494, 7.397, 19.742], [-7.079, 3.564, 19.341], [-9.843, 5.416, 19.669], [0.318, 2.654, 19.498], [-2.47, 4.421, 19.6], [-4.955, 6.223, 19.288], [-7.993, 8.335, 19.438], [2.386, 5.512, 19.757], [-0.363, 4.894, 21.398], [-2.942, 6.752, 21.295], [-5.444, 8.483, 20.783], [-7.602, 12.061, 21.583], [-2.128, 2.332, 21.446], [-4.692, 4.225, 21.372], [-7.307, 5.962, 20.832], [-9.819, 8.902, 21.523], [-0.582, 7.421, 22.887], [-7.431, 3.713, 22.572], [-9.052, 6.466, 23.054], [-0.013, 2.824, 23.353], [-2.594, 4.715, 23.427], [-5.463, 6.556, 22.906], [-7.221, 9.462, 22.698], [2.129, 5.604, 23.102]]}, "structure_relaxed_in_r2scan": {"lattice_angstrom": [[4.013, 5.676, 0.0], [-12.04, 5.676, 0.0], [-0.594, -0.743, 42.024]], "species": ["Au", "Au", "Au", "Au", "Au", "Au", "Au", "Au", "Sc", "Sc", "Ge", "Ge", "Ge", "Ge", "Sc", "Sc", "Sc", "Sc", "Ge", "Ge", "Ge", "Ge", "Sc", "Ge", "Sc", "Sc", "Sc", "Ge", "Ge", "Ge", "Ge", "Ge", "Ge", "Ge", "Ge", "Ge", "Ge", "Ge", "Ge", "Ge", "Ge", "Ge", "Ge", "Ge", "Ge", "Ge", "Ge", "Ge", "Ge", "Ge", "Ge", "Ge", "Ge", "Ge", "Ge", "Ge", "Ge", "Ge", "Ge", "Ge", "Ge", "Ge", "Ge", "Ge", "Ge", "Ge", "Ge", "Ge", "Ge", "Ge", "Ge", "Ge", "Ge", "Ge", "Ge", "Ge", "Ge", "Ge", "Ge", "Ge", "Ge", "Ge", "Ge", "Ge", "Ge", "Ge", "Ge", "Ge", "Ge", "Ge", "Ge", "Ge", "Ge", "Ge", "Ge", "Ge", "Ge", "Ge", "Ge", "Ge", "Ge", "Ge", "Ge", "Ge", "Ge", "Ge", "Ge", "Ge", "Ge", "Ge", "Ge", "Ge", "Ge", "Ge", "Ge", "Ge", "Ge", "Ge", "Ge", "Ge", "Ge", "Ge", "Ge", "Sc", "Ge", "Sc", "Sc", "Sc", "Sc", "Sc", "Sc", "Ge", "Ge", "Au", "Au", "Au", "Au", "Au", "Au", "Au", "Au", "Sc", "Sc", "Sc", "Sc", "Sc", "Sc", "Sc", "Sc", "Au", "Au", "Au", "Au", "Au", "Au", "Au", "Au", "Sc", "Sc", "Sc", "Sc", "Sc", "Sc", "Sc", "Sc", "Au", "Au", "Au", "Au", "Au", "Au", "Au", "Au", "Sc", "Sc", "Sc", "Sc", "Sc", "Sc", "Sc", "Sc"], "cartesian_positions_angstrom": [[-2.341, 8.037, -17.853], [-4.544, 4.645, -17.828], [-9.194, 9.388, -17.519], [-1.689, 2.646, -17.679], [0.654, 5.905, -17.516], [-4.678, 9.862, -17.584], [-11.114, 7.218, -17.08], [-6.73, 8.078, -17.15], [-4.294, 6.95, -16.006], [-6.995, 10.456, -15.779], [-1.348, 6.501, -15.843], [2.444, 4.665, -15.095], [-2.849, 4.292, -15.843], [-6.75, 5.629, -16.917], [-2.418, 1.606, -15.144], [-8.897, 7.404, -15.148], [-0.034, 3.876, -15.62], [-5.791, 3.551, -15.229], [-4.532, 9.673, -14.88], [0.361, 1.383, -14.174], [-4.846, 5.589, -13.719], [-8.092, 9.324, -13.284], [-2.161, 5.797, -13.365], [-7.315, 5.698, -13.519], [-5.781, 8.004, -12.953], [2.391, 5.672, -12.435], [-10.221, 5.519, -12.401], [-2.143, 2.755, -12.318], [-10.2, 8.354, -12.332], [-0.095, 4.294, -12.258], [-2.03, 8.31, -12.114], [-4.132, 4.159, -11.804], [-8.003, 4.077, -11.732], [-8.0, 11.354, -10.149], [-2.005, 1.51, -10.044], [0.024, 5.616, -10.08], [-6.037, 7.239, -10.252], [-2.005, 7.018, -10.01], [-10.002, 7.161, -10.028], [-4.102, 5.71, -9.916], [-7.959, 5.709, -9.902], [-7.982, 9.986, -8.076], [-2.012, 2.873, -8.004], [-6.037, 8.464, -8.092], [-2.022, 8.495, -8.025], [2.046, 2.891, -8.01], [0.023, 4.257, -8.033], [-4.04, 4.248, -7.985], [-8.066, 4.229, -7.974], [-6.02, 7.095, -6.02], [-2.007, 7.095, -6.02], [-10.033, 7.095, -6.02], [-2.007, 1.419, -6.02], [-8.027, 5.676, -6.02], [-4.013, 5.676, -6.02], [0.0, 0.0, -6.02], [0.0, 5.676, -6.02], [-8.027, 4.257, -4.013], [-4.013, 4.257, -4.013], [-8.027, 9.932, -4.013], [0.0, 4.257, -4.013], [-6.02, 8.514, -4.013], [-6.02, 2.838, -4.013], [2.007, 2.838, -4.013], [-2.007, 2.838, -4.013], [-6.02, 7.095, -2.007], [-2.007, 7.095, -2.007], [-10.033, 7.095, -2.007], [-2.007, 1.419, -2.007], [-8.027, 5.676, -2.007], [-4.013, 5.676, -2.007], [0.0, 0.0, -2.007], [0.0, 5.676, -2.007], [-8.027, 4.257, 0.0], [-4.013, 4.257, 0.0], [-8.027, 9.932, 0.0], [0.0, 4.257, 0.0], [-6.02, 8.514, 0.0], [-6.02, 2.838, 0.0], [2.007, 2.838, 0.0], [-2.007, 2.838, 0.0], [-6.02, 7.095, 2.007], [-2.007, 7.095, 2.007], [-10.033, 7.095, 2.007], [-2.007, 1.419, 2.007], [-8.027, 5.676, 2.007], [-4.013, 5.676, 2.007], [0.0, 0.0, 2.007], [0.0, 5.676, 2.007], [-8.027, 4.257, 4.013], [-4.013, 4.257, 4.013], [-8.027, 9.932, 4.013], [0.0, 4.257, 4.013], [-6.02, 8.514, 4.013], [-6.02, 2.838, 4.013], [2.007, 2.838, 4.013], [-2.007, 2.838, 4.013], [-6.02, 7.095, 6.02], [-2.007, 7.095, 6.02], [-10.033, 7.095, 6.02], [-2.007, 1.419, 6.02], [-8.027, 5.676, 6.02], [-4.013, 5.676, 6.02], [0.0, 0.0, 6.02], [0.0, 5.676, 6.02], [-4.028, 4.222, 7.963], [-6.009, 8.558, 7.984], [0.041, 4.256, 8.009], [-7.986, 4.258, 8.052], [-1.995, 2.866, 8.041], [-8.019, 10.002, 8.107], [-9.984, 8.486, 8.102], [-2.006, 8.463, 8.033], [-3.998, 5.596, 9.97], [-6.086, 7.011, 9.866], [0.131, 5.835, 9.894], [0.015, 0.018, 10.228], [-7.974, 5.387, 10.233], [-9.934, 7.189, 10.241], [-1.972, 1.808, 10.248], [-2.032, 7.172, 10.153], [-4.861, 3.686, 11.422], [-6.164, 8.701, 11.68], [-8.946, 9.331, 11.987], [0.409, 4.237, 11.768], [-2.359, 4.248, 12.117], [-3.323, 8.759, 12.18], [-0.219, 1.7, 12.418], [-0.323, 6.974, 12.431], [-9.602, 5.555, 12.475], [-5.406, 6.069, 12.486], [-7.62, 7.472, 13.462], [1.869, 5.535, 13.676], [-2.918, 6.394, 13.951], [-7.375, 5.057, 14.206], [-4.743, 3.825, 14.254], [-2.358, 2.341, 14.206], [-7.708, 10.918, 14.623], [-0.307, 4.328, 14.409], [-10.07, 7.762, 14.465], [-5.416, 8.685, 14.364], [-0.387, 6.875, 15.833], [-7.066, 2.906, 15.772], [-9.464, 5.313, 16.202], [-0.235, 1.989, 16.047], [-2.523, 4.381, 16.091], [-5.296, 6.032, 15.965], [-7.665, 8.467, 16.061], [1.881, 4.618, 16.439], [-0.297, 5.012, 18.065], [-2.747, 6.703, 17.821], [-5.292, 8.366, 17.563], [-7.882, 11.203, 17.863], [-2.378, 1.644, 17.787], [-4.835, 3.504, 17.393], [-7.435, 6.229, 17.916], [-9.907, 7.71, 17.538], [-0.616, 7.31, 19.565], [-7.118, 3.637, 19.086], [-9.636, 5.574, 19.662], [0.065, 2.432, 19.37], [-2.634, 4.23, 19.369], [-5.094, 6.139, 19.361], [-7.765, 8.671, 19.23], [2.018, 5.237, 19.769], [-0.564, 4.832, 21.122], [-2.947, 6.664, 21.156], [-5.322, 8.538, 20.667], [-7.685, 11.698, 21.402], [-2.164, 2.117, 21.236], [-4.608, 4.091, 21.316], [-7.424, 6.431, 21.085], [-9.749, 8.275, 21.2], [-0.529, 7.245, 22.719], [-7.259, 3.727, 22.31], [-9.414, 6.114, 23.236], [0.018, 2.694, 22.881], [-2.568, 4.602, 23.335], [-5.279, 6.514, 22.816], [-7.369, 9.05, 22.55], [2.214, 5.307, 22.938]]}}, {"contact_face": "(110)", "contact_strains_percent": [2.7, 2.7], "area_angstrom2": 68.3, "formula": "Au24Ge78Sc28", "electron_barrier_eV": 0.4, "hole_barrier_eV": 0.25, "interface_energy_J_per_m2": 0.33, "rough_electron_barriers_at_the_semiconductors_upper_and_lower_faces_from_the_field_in_its_middle_eV": [0.2, 0.59], "k_mesh": [4, 4, 1], "largest_force_eV_per_angstrom": 0.076, "relaxation_settled": true, "thickest_mixed_layer_angstrom": 0.6, "contact_atoms": 52, "contact_atoms_over_3.6_angstrom_from_the_semiconductors": 32, "structure_from_the_learned_potential": {"lattice_angstrom": [[4.013, 5.676, 0.0], [-8.027, 5.676, 0.0], [1.842, -5.423, 41.112]], "species": ["Sc", "Sc", "Sc", "Sc", "Au", "Au", "Au", "Au", "Au", "Au", "Au", "Au", "Sc", "Sc", "Sc", "Sc", "Ge", "Ge", "Sc", "Ge", "Ge", "Ge", "Sc", "Ge", "Ge", "Ge", "Ge", "Ge", "Ge", "Ge", "Ge", "Ge", "Ge", "Ge", "Ge", "Ge", "Ge", "Ge", "Ge", "Ge", "Ge", "Ge", "Ge", "Ge", "Ge", "Ge", "Ge", "Ge", "Ge", "Ge", "Ge", "Ge", "Ge", "Ge", "Ge", "Ge", "Ge", "Ge", "Ge", "Ge", "Ge", "Ge", "Ge", "Ge", "Ge", "Ge", "Ge", "Ge", "Ge", "Ge", "Ge", "Ge", "Ge", "Ge", "Ge", "Ge", "Ge", "Ge", "Ge", "Ge", "Ge", "Ge", "Ge", "Ge", "Ge", "Ge", "Ge", "Ge", "Ge", "Ge", "Ge", "Ge", "Ge", "Ge", "Ge", "Sc", "Sc", "Ge", "Sc", "Sc", "Sc", "Au", "Au", "Au", "Au", "Sc", "Au", "Au", "Sc", "Au", "Sc", "Sc", "Sc", "Au", "Sc", "Au", "Sc", "Au", "Sc", "Au", "Sc", "Au", "Sc", "Au", "Sc", "Au", "Sc", "Au", "Sc", "Au"], "cartesian_positions_angstrom": [[-1.891, 7.555, -17.122], [0.101, 1.879, -17.144], [-3.944, 4.672, -17.01], [2.068, 4.668, -16.935], [-2.872, 10.488, -16.865], [-0.874, 4.739, -16.873], [-4.95, 7.5, -16.873], [1.19, 7.647, -16.854], [-2.845, 6.256, -14.993], [3.237, 6.262, -14.952], [-1.034, 8.793, -14.874], [0.997, 3.023, -14.842], [-3.96, 9.056, -14.501], [0.274, 6.197, -14.471], [-5.737, 6.027, -14.391], [-1.96, 3.551, -14.396], [2.105, 4.745, -12.853], [-5.47, 7.968, -12.418], [-2.178, 6.972, -12.404], [0.649, 7.95, -12.36], [-2.557, 9.955, -12.299], [-4.051, 4.68, -12.274], [-0.32, 1.458, -12.308], [-0.354, 4.424, -12.273], [-3.838, 11.168, -10.214], [1.872, 7.008, -10.192], [-5.966, 7.176, -10.075], [-3.947, 5.751, -10.005], [-0.132, 5.571, -10.018], [-1.963, 7.245, -9.865], [-2.029, 2.736, -8.105], [-4.007, 9.97, -8.056], [-3.965, 4.262, -8.035], [2.006, 2.871, -8.041], [-0.052, 4.193, -8.01], [-1.987, 8.598, -7.917], [-2.007, 7.095, -6.02], [-6.02, 7.095, -6.02], [2.007, 7.095, -6.02], [-4.013, 5.676, -6.02], [-8.027, 5.676, -6.02], [0.0, 5.676, -6.02], [-4.013, 4.257, -4.013], [-4.013, 9.932, -4.013], [0.0, 4.257, -4.013], [-2.007, 8.514, -4.013], [-6.02, 8.514, -4.013], [-2.007, 2.838, -4.013], [-2.007, 7.095, -2.007], [-6.02, 7.095, -2.007], [2.007, 7.095, -2.007], [-4.013, 5.676, -2.007], [-8.027, 5.676, -2.007], [0.0, 5.676, -2.007], [-4.013, 4.257, 0.0], [-4.013, 9.932, 0.0], [0.0, 4.257, 0.0], [-2.007, 8.514, 0.0], [-6.02, 8.514, 0.0], [-2.007, 2.838, 0.0], [-2.007, 7.095, 2.007], [-6.02, 7.095, 2.007], [2.007, 7.095, 2.007], [-4.013, 5.676, 2.007], [-8.027, 5.676, 2.007], [0.0, 5.676, 2.007], [-4.013, 4.257, 4.013], [-4.013, 9.932, 4.013], [0.0, 4.257, 4.013], [-2.007, 8.514, 4.013], [-6.02, 8.514, 4.013], [-2.007, 2.838, 4.013], [-2.007, 7.095, 6.02], [-6.02, 7.095, 6.02], [2.007, 7.095, 6.02], [-4.013, 5.676, 6.02], [-8.027, 5.676, 6.02], [0.0, 5.676, 6.02], [-1.983, 8.563, 7.96], [2.003, 2.891, 8.004], [-0.042, 4.243, 8.044], [-3.992, 9.956, 8.046], [-2.039, 2.805, 8.069], [-4.002, 4.294, 8.067], [-2.012, 7.102, 9.896], [-6.003, 7.182, 10.024], [-0.016, 5.598, 10.108], [-8.004, 5.672, 10.084], [1.999, 7.034, 10.085], [-4.019, 5.641, 10.133], [-2.195, 8.313, 12.008], [0.034, 4.205, 12.262], [-4.064, 10.05, 12.255], [-5.975, 8.406, 12.289], [-1.849, 2.339, 12.322], [-2.327, 5.516, 12.385], [-5.63, 5.571, 12.46], [-4.033, 3.417, 12.978], [2.013, 5.022, 14.372], [-0.066, 2.229, 14.496], [-2.13, 7.904, 14.698], [-5.183, 7.551, 14.79], [-0.963, 5.071, 14.867], [-7.128, 5.181, 14.896], [0.915, 7.68, 14.98], [-3.968, 5.007, 15.22], [1.003, 3.753, 16.747], [2.824, 6.334, 16.829], [-4.166, 9.282, 17.046], [-1.31, 9.16, 17.19], [-0.153, 6.435, 17.17], [-1.902, 3.475, 17.115], [-6.237, 6.507, 17.139], [-3.07, 6.724, 17.248], [1.929, 4.976, 19.299], [-2.998, 2.217, 19.52], [-2.056, 7.814, 19.602], [-7.039, 4.944, 19.51], [-0.055, 2.103, 19.456], [-1.078, 4.849, 19.535], [-4.057, 4.978, 19.278], [-5.056, 7.834, 19.509], [-4.084, 9.271, 21.825], [-1.157, 0.627, 21.678], [-0.048, 6.384, 21.787], [-5.0, 3.725, 21.704], [-6.059, 6.418, 21.823], [0.996, 3.63, 21.654], [-2.076, 3.558, 21.881], [-3.175, 6.229, 21.711]]}, "structure_relaxed_in_r2scan": {"lattice_angstrom": [[4.013, 5.676, 0.0], [-8.027, 5.676, 0.0], [1.823, -5.425, 40.969]], "species": ["Sc", "Sc", "Sc", "Sc", "Au", "Au", "Au", "Au", "Au", "Au", "Au", "Au", "Sc", "Sc", "Sc", "Sc", "Ge", "Ge", "Sc", "Ge", "Ge", "Ge", "Sc", "Ge", "Ge", "Ge", "Ge", "Ge", "Ge", "Ge", "Ge", "Ge", "Ge", "Ge", "Ge", "Ge", "Ge", "Ge", "Ge", "Ge", "Ge", "Ge", "Ge", "Ge", "Ge", "Ge", "Ge", "Ge", "Ge", "Ge", "Ge", "Ge", "Ge", "Ge", "Ge", "Ge", "Ge", "Ge", "Ge", "Ge", "Ge", "Ge", "Ge", "Ge", "Ge", "Ge", "Ge", "Ge", "Ge", "Ge", "Ge", "Ge", "Ge", "Ge", "Ge", "Ge", "Ge", "Ge", "Ge", "Ge", "Ge", "Ge", "Ge", "Ge", "Ge", "Ge", "Ge", "Ge", "Ge", "Ge", "Ge", "Ge", "Ge", "Ge", "Ge", "Sc", "Sc", "Ge", "Sc", "Sc", "Sc", "Au", "Au", "Au", "Au", "Sc", "Au", "Au", "Sc", "Au", "Sc", "Sc", "Sc", "Au", "Sc", "Au", "Sc", "Au", "Sc", "Au", "Sc", "Au", "Sc", "Au", "Sc", "Au", "Sc", "Au", "Sc", "Au"], "cartesian_positions_angstrom": [[-1.866, 7.59, -17.084], [0.114, 1.92, -17.146], [-3.946, 4.679, -16.972], [2.055, 4.679, -16.884], [-2.89, 10.526, -16.85], [-0.918, 4.754, -16.856], [-4.969, 7.457, -16.842], [1.18, 7.628, -16.812], [-2.826, 6.278, -14.992], [3.26, 6.29, -14.96], [-1.043, 8.778, -14.822], [1.019, 3.009, -14.788], [-3.964, 9.054, -14.522], [0.271, 6.209, -14.429], [-5.725, 6.025, -14.397], [-1.953, 3.57, -14.389], [2.115, 4.748, -12.879], [-5.472, 7.981, -12.41], [-2.259, 7.0, -12.411], [0.686, 7.952, -12.329], [-2.605, 9.989, -12.289], [-4.069, 4.665, -12.259], [-0.337, 1.469, -12.316], [-0.361, 4.422, -12.251], [-3.824, 11.172, -10.215], [1.855, 6.999, -10.171], [-5.96, 7.179, -10.07], [-3.936, 5.762, -9.993], [-0.135, 5.553, -10.005], [-1.936, 7.255, -9.876], [-2.03, 2.738, -8.088], [-4.009, 9.972, -8.049], [-3.966, 4.264, -8.029], [2.005, 2.873, -8.031], [-0.053, 4.189, -7.997], [-1.987, 8.596, -7.916], [-2.007, 7.095, -6.02], [-6.02, 7.095, -6.02], [2.007, 7.095, -6.02], [-4.013, 5.676, -6.02], [-8.027, 5.676, -6.02], [0.0, 5.676, -6.02], [-4.013, 4.257, -4.013], [-4.013, 9.932, -4.013], [0.0, 4.257, -4.013], [-2.007, 8.514, -4.013], [-6.02, 8.514, -4.013], [-2.007, 2.838, -4.013], [-2.007, 7.095, -2.007], [-6.02, 7.095, -2.007], [2.007, 7.095, -2.007], [-4.013, 5.676, -2.007], [-8.027, 5.676, -2.007], [0.0, 5.676, -2.007], [-4.013, 4.257, 0.0], [-4.013, 9.932, 0.0], [0.0, 4.257, 0.0], [-2.007, 8.514, 0.0], [-6.02, 8.514, 0.0], [-2.007, 2.838, 0.0], [-2.007, 7.095, 2.007], [-6.02, 7.095, 2.007], [2.007, 7.095, 2.007], [-4.013, 5.676, 2.007], [-8.027, 5.676, 2.007], [0.0, 5.676, 2.007], [-4.013, 4.257, 4.013], [-4.013, 9.932, 4.013], [0.0, 4.257, 4.013], [-2.007, 8.514, 4.013], [-6.02, 8.514, 4.013], [-2.007, 2.838, 4.013], [-2.007, 7.095, 6.02], [-6.02, 7.095, 6.02], [2.007, 7.095, 6.02], [-4.013, 5.676, 6.02], [-8.027, 5.676, 6.02], [0.0, 5.676, 6.02], [-1.968, 8.558, 7.96], [2.007, 2.888, 8.004], [-0.034, 4.245, 8.036], [-3.983, 9.952, 8.047], [-2.029, 2.804, 8.062], [-3.994, 4.3, 8.063], [-2.007, 7.106, 9.908], [-5.998, 7.18, 10.025], [-0.003, 5.6, 10.088], [-8.002, 5.659, 10.091], [2.006, 7.056, 10.098], [-4.018, 5.662, 10.116], [-2.174, 8.314, 12.028], [0.016, 4.214, 12.254], [-4.053, 10.011, 12.247], [-5.974, 8.426, 12.293], [-1.835, 2.363, 12.337], [-2.348, 5.539, 12.386], [-5.648, 5.557, 12.446], [-4.023, 3.417, 12.996], [1.996, 5.018, 14.402], [-0.053, 2.223, 14.561], [-2.109, 7.878, 14.746], [-5.179, 7.493, 14.707], [-0.952, 5.086, 14.828], [-7.132, 5.182, 14.871], [0.923, 7.655, 14.958], [-4.0, 4.991, 15.265], [0.996, 3.787, 16.728], [2.804, 6.324, 16.801], [-4.206, 9.273, 17.033], [-1.411, 9.202, 17.191], [-0.149, 6.457, 17.176], [-1.885, 3.473, 17.081], [-6.252, 6.502, 17.132], [-3.078, 6.721, 17.242], [1.941, 4.987, 19.276], [-2.971, 2.212, 19.471], [-2.066, 7.81, 19.58], [-7.035, 4.92, 19.462], [-0.053, 2.117, 19.421], [-1.085, 4.829, 19.482], [-4.057, 4.959, 19.231], [-5.052, 7.826, 19.447], [-4.102, 9.274, 21.742], [-1.151, 0.632, 21.628], [-0.05, 6.373, 21.697], [-4.998, 3.769, 21.642], [-6.064, 6.417, 21.736], [1.004, 3.654, 21.59], [-2.1, 3.553, 21.825], [-3.184, 6.214, 21.671]]}}], "notes_on_the_results": {"notes": ["at electron barriers under 0.28 eV the Fermi level is inside r²SCAN's own conduction band, whose electrons may hold the barrier up", "in 3 of its 4 cells the two crystals have mixed, so the interface isn't abrupt: the barrier there is that of the mixed layer found, and not of the contact's own crystal and face, and the interface energy includes the heat of that reaction, as far as this thin cell and short search let it go", "the search could add or remove atoms at the chemical potentials given, as if from a reservoir, and the interface energy includes what that gained; had the two crystals been their only source, with pure elements left over, the same cells would give 0.76 J/m², or less if those elements reacted in turn"]}, "run_times": ["structure search with the learned potential PET-MAD, 4 runs (87 to 181 atoms): 231 to 840 s each on 16 vCPUs (AMD EPYC, Intel Xeon).", "r²SCAN relaxation in our DFT code, 3 runs (87 to 142 atoms): 144 to 200 s each on 16 vCPUs (AMD EPYC).", "r²SCAN single point in our DFT code (142 atoms): 531 s on 60 vCPUs (Intel Xeon).", "r²SCAN single point in our DFT code, 2 runs (87 to 130 atoms): 189 to 195 s each on 16 vCPUs (AMD EPYC).", "r²SCAN relaxation in our DFT code (181 atoms): 668 s on 60 vCPUs (Intel Xeon).", "r²SCAN single point in our DFT code (181 atoms): 98 s on 60 vCPUs (Intel Xeon)."]}